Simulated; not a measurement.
{"fragment": "CHCC(CH)O", "formula": "C4H2O", "face": "Ir(100)", "about": "Part of a network of reactions for the thermal atomic layer deposition of Ir on itself. The slab was cut from the crystal at rev-vdW-DF2's lattice (a = 3.859 Å), and is 7.7 Å thick, with its lowest 60% of atoms held. In rev-vdW-DF2 its surface energy is 22% above that of the lowest face that was tried, (111). In rev-vdW-DF2's tests of this slab with Cl, CO and an adatom, a finer k-mesh than the energies' moved an energy of adsorption by up to 0.009 eV (0.5%), a wider cell (where the site was the same) by 0.02 eV (0.9%), and more held layers by 0.06 eV (3.3%), where the percentages are of those energies' mean size. This face is as it was cut. A real clean Ir(100) takes on a denser, nearly hexagonal top layer, which many adsorbates undo, and which wasn't calculated.", "method": "Plane-wave PAW DFT. rev-vdW-DF2 made the structures and vibrations, from starts that learned potentials proposed, and r²SCAN+rVV10, optB88-vdW and RPBE are single points on those structures. optB88-vdW is close kin to rev-vdW-DF2, so their agreement shows little, and RPBE has no dispersion, so it binds large fragments too weakly. A star marks what is adsorbed. Each fragment is alone in its cell on a clean face, where a film that grows is crowded and rough. Energies are electronic, with no zero-point energy unless they say so. The slab is Ir80, with its lowest 48 atoms held, in a cell of 1.19 nm² by 25 Å, with a dipole correction. Its k-mesh is 2×2 shifted for structures and 3×3 shifted for energies, which are extrapolated from a Gaussian smearing of 0.2 eV. Each energy had a search for lower electronic states. rev-vdW-DF2's also tested for a magnet, and the other methods have spin only where it found one. Free molecules and solids were relaxed in rev-vdW-DF2 too, in cells and meshes of their own, and each method has one cutoff for them and the slab. Atoms count as bonded within 1.22 times the sum of their covalent radii plus 0.1 Å, and hollows of different stacking aren't told apart. Wavenumbers are with the slab held still, so by the reduced mass the stretch of a bond to one of its atoms is too low, by up to about half where that atom is much the lighter.", "search": "The learned potential PET-MAD relaxed 112 starts, which were made by docking it at random sites. It then tried 96 changes to the lowest. Another learned potential relaxed 144 more starts. DFT relaxed 2 of the proposed structures.", "known_errors": ["Against 9 binding energies of H, O and small molecules on Ru, Rh and Ir, derived from measurements, the mean absolute error was 0.33 eV (29% of the mean size) in rev-vdW-DF2, 0.49 (43%) in r²SCAN+rVV10, 0.33 (29%) in optB88-vdW and 0.29 (25%) in RPBE. In rev-vdW-DF2, all of them were too strong. RPBE's error is mostly that of NH₃ and two alkanes, which it binds too weakly or not at all. In rev-vdW-DF2, 7 differences between them of over 0.2 eV (0.61 on average) were 25% off, and 100% had the right sign. So rev-vdW-DF2 missed our pass mark (0.2 eV and 25%, with differences under 50% off and 85% right in sign). Trends between faces are barely tested. No measured case had a halogen, a precursor or a large ligand, or was on Mo or a compound.", "A random 75 early fragments were searched again, about three times as hard and from another seed. In rev-vdW-DF2 that found a state over 0.1 eV lower (3% of a mean formation energy) in 6 of them, by at most 0.8 eV. The larger ones among them had had about 50 to 65 starts on PET-MAD, where later ones have 112."], "first_starts_that_became_something_else_on_PET-MAD": {"CHCCHCO*": 3, "CHC(O)CC* + H*": 2, "CHCC(C)O* + H*": 1, "CHCHC(C)O*": 1, "others": 1}, "formation_energy_eV": {"reaction": "4 CH4(g) + H2O(g) → CHCC(CH)O* + 8 H2(g)", "rev-vdW-DF2": 3.83, "r²SCAN+rVV10": 4.28, "optB88-vdW": 3.9, "RPBE": 5.36, "range": "1.53 eV, 35% of their mean size (0.45 eV without RPBE)", "signs": "agree"}, "in_rev-vdW-DF2": {"bonded": "C to 2 Ir (×3)", "bonds_to_the_slab_Å": {"C1–Ir(s)": [2.16, 2.16], "C3–Ir(s)": [2.04, 2.04], "C5–Ir(s)": [2.11, 2.11]}, "own_bonds_Å": {"C1–H2": 1.1, "C1–C3": 1.46, "C3–C4": 1.52, "C4–C5": 1.52, "C5–H6": 1.1, "C4–O7": 1.22}, "bader_charge_e": -0.66, "bader_charges_e": {"C1": -0.22, "H2": 0.1, "C3": -0.28, "C4": 1.0, "C5": -0.28, "H6": 0.07, "O7": -1.05}, "work_function_eV": {"clean": 5.81, "with_it": 6.04}, "d_band_centre_of_the_bonded_atoms_when_clean_eV": -2.02, "largest_move_of_a_slab_atom_Å": 0.1, "wavenumbers_cm-1": "60 167 303 310 325 327 448 498 551 665 676 752 808 814 968 1068 1129 1145 1633 2973 2990", "poses_and_their_eV_above_it_on_the_structures_mesh": [["C to 2 Ir (×3)", 0.0], ["C to 2 Ir (×3)", 0.05]], "structure_Å": "C1 0.00 0.00 1.53; H2 0.00 0.46 2.53; C3 0.00 -1.46 1.39; C4 0.00 -2.66 2.32; C5 0.00 -4.02 1.65; H6 0.00 -4.81 2.43; O7 -0.01 -2.53 3.54; Ir(s) 1.33 0.90 0.08; Ir(s) -1.33 0.91 0.08; Ir(s) 1.46 -1.78 -0.01; Ir(s) -1.45 -1.78 -0.01; Ir(s) 1.34 -4.49 0.09; Ir(s) -1.34 -4.49 0.09"}, "run_times": ["a search for a fragment's poses with the learned potential PET-MAD (87 atoms): 516 s on 16 vCPUs (AMD EPYC).", "relaxations with a learned potential, and not DFT (87 atoms): 17 s on one shared H100.", "rev-vdW-DF2 relaxation of a slab, 3 runs (80 to 87 atoms): 58 to 140 s each on 16 vCPUs (AMD EPYC, Intel Xeon).", "rev-vdW-DF2 single point on a slab, with a search for lower electronic states, 3 runs (80 to 87 atoms): 29 to 641 s each on 16 vCPUs (AMD EPYC).", "r²SCAN+rVV10 single point on a slab, with a search for lower electronic states, 2 runs (80 to 87 atoms): 193 to 398 s each on 16 vCPUs (AMD EPYC).", "optB88-vdW single point on a slab, with a search for lower electronic states, 2 runs (80 to 87 atoms): 49 to 84 s each on 16 vCPUs (AMD EPYC).", "RPBE single point on a slab, with a search for lower electronic states, 2 runs (80 to 87 atoms): 46 to 56 s each on 16 vCPUs (AMD EPYC).", "rev-vdW-DF2 force constants of an adsorbate by finite differences in the DFT code, 2 runs (87 atoms): 497 to 636 s each on 16 vCPUs (AMD EPYC, Intel Xeon)."]}